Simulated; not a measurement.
{"formula": "Ta3N5", "space_group": "Cmcm", "property": "the electronic and static permittivities, Born charges and optical vibrations at Γ", "method": {"name": "the dielectric response, starting from the crystal as relaxed in r²SCAN+D4", "program": "our DFT code", "run_in": "r²SCAN+D4", "as_run": ["Our DFT code calculated the response to a field by perturbation theory in r²SCAN, and the vibrations at Γ from displacements in r²SCAN+D4, for the relaxed crystal."], "by_quantity": ["birefringence: r²SCAN, of the electrons alone, at long wavelengths; in size", "electronic permittivity: r²SCAN", "refractive index: r²SCAN, of the electrons alone, at long wavelengths"], "in_general": "Perturbation theory gives the electronic permittivity and, except in most magnets, the Born charges. Where it can't take the ground state's functional, another stands in. Harmonic vibrations give the ions' part. Against measurements, r²SCAN's electronic permittivity was typically 5% off (HSE06's 2%), at worst 31% high or 66% low, and the top frequency 3%. Across 120 crystals, r²SCAN's static permittivity was typically 4% off below 20, and 21% above. Our DFT code gives the electrons' response and force constants. A repeat uses VASP. Our own scripts take slopes where runs give only forces or Berry phases, impose symmetry and sum rules, find the modes, and apply Gonze and Lee's formulas."}, "notes": ["Our DFT code calculated the response to a field by perturbation theory in r²SCAN, and the vibrations at Γ from displacements in r²SCAN+D4, for the relaxed crystal."], "structure": {"cell": {"a": 3.866, "b": 10.244, "c": 10.278}, "sites": [["Ta", "4c", 0, 0.1967, 0.25], ["Ta", "8f", 0, 0.1334, 0.5601], ["N", "4c", 0, 0.7631, 0.25], ["N", "8f", 0, 0.047, 0.1188], ["N", "8f", 0, 0.308, 0.074]], "relaxed_in": "r²SCAN+D4", "starting_structure": "a measured one from the Crystallography Open Database"}, "values": {"electronic_permittivity": "9.4 (in r²SCAN)", "static_permittivity": 41.5, "refractive_index": "3.066 (in r²SCAN)", "birefringence": "0.087 (in r²SCAN)", "lowest_optical_vibration_at_Γ_in_cm⁻¹": 88, "highest_vibration_at_Γ_without_the_longitudinal_shift_in_cm⁻¹": 904, "highest_vibration_at_Γ_with_the_longitudinal_shift_in_cm⁻¹": 961}, "notes_on_the_results": {"notes": ["Electronic permittivity ε∞, with the ions held: 9.55 along a, 9.60 along b and 9.07 along c, with a mean of 9.40. Well below the gap and above the vibrations, the mean gives a refractive index of 3.066, and the birefringence is 0.087.", "Born charges in e, as means over directions: Ta1 +7.44 (principal values +6.60, +7.06 and +8.67), Ta2 +6.83 (principal values +5.51, +7.11 and +7.88), N1 −4.33 (principal values −6.28, −4.08 and −2.65), N2 −4.04 (principal values −6.82, −4.22 and −1.07), N3 −4.35 (principal values −6.43, −3.60 and −3.03).", "Static permittivity, with the ions free and the cell held: 32.7 along a, 37.3 along b and 54.5 along c, with a mean of 41.5. Of the 32.1 that the ions add to the mean, 6.52 comes from the vibration at 469 cm⁻¹ (kinetic energy 94% N), 6.43 from that at 322 cm⁻¹ (92% N) and 6.21 from that at 274 cm⁻¹ (86% N and 14% Ta). The lowest vibration that adds 0.1 or more is at 91 cm⁻¹ (93% Ta), and adds 2.99. The polar vibrations' mean frequency, weighted by what each adds and taken over inverse squares, is 221 cm⁻¹.", "Optical vibrations at Γ, without the longitudinal shift, run from 88 to 904 cm⁻¹, and number 45. The lowest one's kinetic energy is 93% Ta, and the highest one's 100% N. With the field that a long polar wave brings, the highest frequency in any direction is 961 cm⁻¹."]}, "run_times": {"this_calculation": ["Our DFT code, r²SCAN+D4 finite-difference Γ-point phonons with their ground state (16 atoms, 80 k-points): 80 s on 16 vCPUs (Intel Xeon).", "Our DFT code, r²SCAN DFPT permittivity and Born charges with their ground state (16 atoms, 80 k-points, further k-points of its own for the field's response): 32 s on 16 vCPUs (Intel Xeon).", "Together these used 30 vCPU-minutes."]}}